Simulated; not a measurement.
{"fragment": "HBr", "formula": "HBr", "face": "HfSi(210)", "about": "Part of a network of reactions for the thermal atomic layer deposition of HfSi on itself. The slab was cut from the crystal at rev-vdW-DF2's lattice (a = 6.878, b = 3.778, c = 5.234 Å), and is 6.0 Å thick, with its lowest 42% of atoms held and Si outermost. In rev-vdW-DF2 it had the lowest surface energy of 39 endings of 9 low-index faces that aren't polar, each in its smallest cell, at chemical potentials midway between those of the film's equilibria with its two neighbouring solids. In rev-vdW-DF2's tests of this slab with Cl, CO and an adatom, a finer k-mesh than the energies' moved an energy of adsorption by up to 0.004 eV (0.2%), a wider cell (where the site was the same) by 0.009 eV (0.5%), and more held layers by 0.07 eV (4.1%), where the percentages are of those energies' mean size.", "method": "Plane-wave PAW DFT. rev-vdW-DF2 made the structures and vibrations, from starts that learned potentials proposed, and r²SCAN+rVV10, optB88-vdW and RPBE are single points on those structures. optB88-vdW is close kin to rev-vdW-DF2, so their agreement shows little, and RPBE has no dispersion, so it binds large fragments too weakly. A star marks what is adsorbed. Each fragment is alone in its cell on a clean face, where a film that grows is crowded and rough. Energies are electronic, with no zero-point energy unless they say so. The slab is Hf24Si24, with its lowest 20 atoms held, in a cell of 1.07 nm² by 22.5 Å, with a dipole correction. Its k-mesh is 2×2 shifted for structures and 3×3 for energies, which are extrapolated from a Gaussian smearing of 0.2 eV. Each energy had a search for lower electronic states. rev-vdW-DF2's also tested for a magnet, and the other methods have spin only where it found one. Free molecules and solids were relaxed in rev-vdW-DF2 too, in cells and meshes of their own, and each method has one cutoff for them and the slab. Atoms count as bonded within 1.22 times the sum of their covalent radii plus 0.1 Å, and hollows of different stacking aren't told apart. Wavenumbers are with the slab held still, so by the reduced mass the stretch of a bond to one of its atoms is too low, by up to about half where that atom is much the lighter.", "search": "The learned potential PET-MAD relaxed 32 starts, which were made by docking it at random sites. It then tried 16 changes to the lowest. Another learned potential relaxed 48 more starts. DFT relaxed 3 of the proposed structures.", "known_errors": ["Against 9 binding energies of H, O and small molecules on Ru, Rh and Ir, derived from measurements, the mean absolute error was 0.33 eV (29% of the mean size) in rev-vdW-DF2, 0.49 (43%) in r²SCAN+rVV10, 0.33 (29%) in optB88-vdW and 0.29 (25%) in RPBE. In rev-vdW-DF2, all of them were too strong. RPBE's error is mostly that of NH₃ and two alkanes, which it binds too weakly or not at all. In rev-vdW-DF2, 7 differences between them of over 0.2 eV (0.61 on average) were 25% off, and 100% had the right sign. So rev-vdW-DF2 missed our pass mark (0.2 eV and 25%, with differences under 50% off and 85% right in sign). Trends between faces are barely tested. No measured case had a halogen, a precursor or a large ligand, or was on Mo or a compound.", "A random 75 early fragments were searched again, about three times as hard and from another seed. In rev-vdW-DF2 that found a state over 0.1 eV lower (3% of a mean formation energy) in 6 of them, by at most 0.8 eV. The larger ones among them had had about 50 to 65 starts on PET-MAD, where later ones have 112."], "first_starts_that_became_something_else_on_PET-MAD": {"Br* + H*": 31}, "adsorption_energy_eV": {"reaction": "HBr(g) → HBr*", "rev-vdW-DF2": -0.6, "r²SCAN+rVV10": -0.65, "optB88-vdW": -0.62, "RPBE": -0.18, "range": "0.47 eV, 92% of their mean size (0.05 eV without RPBE)", "signs": "agree"}, "desorption": {"about": "Whole, by detailed balance with an ideal gas, assuming that every collision sticks with no barrier, on 15 sites a nm². It may react sooner. The adsorbate's atoms vibrate harmonically on a rigid slab, with imaginary modes and those under 50 cm⁻¹ raised to that, which understates the entropy of what is loosely bound.", "°C": [200, 300, 400], "rev-vdW-DF2_zero_point_change_on_adsorbing_eV": 0.04, "free_energy_of_adsorption_at_10_Pa_eV": {"rev-vdW-DF2": [0.46, 0.67, 0.88], "r²SCAN+rVV10": [0.41, 0.62, 0.83], "optB88-vdW": [0.43, 0.64, 0.85], "RPBE": [0.88, 1.09, 1.3]}, "log10_rate_constant_per_s": {"rev-vdW-DF2": [8.8, 9.8, 10.4], "r²SCAN+rVV10": [8.3, 9.3, 10.1], "optB88-vdW": [8.6, 9.6, 10.3], "RPBE": [13.3, 13.5, 13.6], "range": [5.0, 4.2, 3.5], "range_without_RPBE": [0.5, 0.5, 0.3]}}, "in_rev-vdW-DF2": {"bonded": "Br to 1 Hf", "bonds_to_the_slab_Å": {"Br1–Hf(s)": [2.86]}, "own_bonds_Å": {"Br1–H2": 1.46}, "bader_charge_e": -0.03, "bader_charges_e": {"Br1": -0.15, "H2": 0.12}, "work_function_eV": {"clean": 4.4, "with_it": 3.97}, "d_band_centre_of_the_bonded_atoms_when_clean_eV": 1.36, "largest_move_of_a_slab_atom_Å": 0.07, "wavenumbers_cm-1": "28 41 97 242 414 2291", "poses_and_their_eV_above_it_on_the_structures_mesh": [["Br to 1 Hf", 0.0], ["Br to 1 Hf", 0.29]], "structure_Å": "Br1 0.00 0.00 2.47; H2 1.00 0.91 3.01; Hf(s) 0.33 0.15 -0.37"}, "run_times": ["a search for a fragment's poses with the learned potential PET-MAD (50 atoms): 116 s on 16 vCPUs (AMD EPYC).", "relaxations with a learned potential, and not DFT (50 atoms): 9 s on one shared H100.", "rev-vdW-DF2 relaxation of a slab, 4 runs (48 to 50 atoms): 50 to 127 s each on 16 vCPUs (AMD EPYC, Intel Xeon).", "rev-vdW-DF2 single point on a slab, with a search for lower electronic states, 3 runs (48 to 50 atoms): 25 to 248 s each on 16 vCPUs (AMD EPYC, Intel Xeon).", "r²SCAN+rVV10 single point on a slab, with a search for lower electronic states, 2 runs (48 to 50 atoms): 90 to 126 s each on 16 vCPUs (AMD EPYC).", "optB88-vdW single point on a slab, with a search for lower electronic states, 2 runs (48 to 50 atoms): 50 to 78 s each on 16 vCPUs (AMD EPYC, Intel Xeon).", "RPBE single point on a slab, with a search for lower electronic states, 2 runs (48 to 50 atoms): 24 to 25 s each on 16 vCPUs (AMD EPYC).", "rev-vdW-DF2 force constants of an adsorbate by finite differences in the DFT code (50 atoms): 220 s on 16 vCPUs (Intel Xeon)."]}